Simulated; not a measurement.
{"formula": "Cu2HgSiTeS3", "space_group": "Cm", "property": "piezoelectric response", "method": {"name": "r²SCAN, from the Berry phases and stresses of strained cells, the Born charges and the vibrations at Γ, at 0 K", "program": "dft", "known_error": "In our tests of r²SCAN on three crystals like wurtzite, d₃₃ was 2 to 20% from the measured one, and a soft crystal's coefficients, or those whose electrons' and atoms' parts largely cancel, can be much further off."}, "notes": ["The coefficients are the independent ones of one domain, in Voigt's notation, with x along a and y in the plane of a and b. e is for a held strain, and d for a free crystal. Both change sign in the inverted crystal.", "The values leave out spin–orbit coupling.", "The remaining notes are on the crystal's structure and ground state.", "r²SCAN puts Cu's and Ag's filled d levels too high, so such a compound's gap is typically 0.6 to 1.1 eV too narrow, and can close."], "structure": {"cell": {"a": 8.026, "b": 7.975, "c": 6.559, "beta": 125.86}, "sites": [["Cu", "4b", 0, 0.2242, 0], ["Hg", "2a", 0.4974, 0, 0.4831], ["Si", "2a", 0.9566, 0, 0.454], ["Te", "2a", 0.341, 0, 0.7563], ["S", "2a", 0.8876, 0, 0.7272], ["S", "4b", 0.348, 0.2834, 0.2122]], "relaxed_in": "r²SCAN", "starting_structure": "a calculated one from the Open Quantum Materials Database"}, "values": {"largest_longitudinal_e_C_per_m2": 0.57, "largest_longitudinal_d_pC_per_N": 8.7, "largest_shear_d_pC_per_N": 23.8, "size_of_hydrostatic_d_pC_per_N": 2.4, "largest_longitudinal_g_mV_m_per_N": 53.6, "largest_thickness_coupling_k2_percent": 1.9, "largest_shear_thickness_coupling_k2_percent": 9.6, "largest_clamped_film_e31f_C_per_m2": 0.87, "largest_harvesting_figure_GPa": 5.1, "e_C_per_m2": {"e11": -0.1, "e12": -0.11, "e13": -0.15, "e15": 0.32, "e24": -0.83, "e26": 0.0, "e31": 0.15, "e32": 0.15, "e33": 0.08, "e35": 0.01}, "d_pC_per_N": {"d11": 0.1, "d12": 0.3, "d13": -2.0, "d15": 9.2, "d24": -23.7, "d26": -2.2, "d31": 1.1, "d32": 1.7, "d33": -0.9, "d35": 0.5}, "elastic_constants_GPa": {"C11": 128, "C12": 34.4, "C13": 56.6, "C22": 103, "C23": 60.8, "C33": 88.9, "C44": 35.2, "C55": 35.5, "C66": 17.9, "C15": -1.1, "C25": -2.2, "C35": 0.5, "C46": -1.7}}, "ground_state": {"method": "r²SCAN", "program": "dft", "energy_above_hull_meV_per_atom": 91, "magnetic_order": "none"}, "notes_on_the_results": {"notes": ["The longitudinal e is largest in size along (x, y, z) = (0.04, 0.83, 0.56), at −0.57 C/m². Of that, +0.80 comes from the electrons with the atoms held, and −1.37 from the atoms' shifts.", "A plate's most nearly longitudinal thickness vibration has a coupling k² of up to 1.9%, with the plate's normal along (x, y, z) = (0.08, 0.83, 0.55). Along it, the static permittivity with the cell held is 17.9, and the stiffness against stretching is 112 GPa. A shear thickness vibration's k² is up to 9.6%, with the normal along b. Its motion is along (x, y, z) = (−0.08, 0.00, 1.00), with an e of 0.83 C/m² in size and a stiffness at zero field of 35.3 GPa. The static permittivity along that normal is 20.6.", "In a film that its substrate holds in the plane, the transverse coefficient e₃₁,f, which is the charge on its faces for a stretch in the plane, is up to 0.87 C/m² in size, with the film's normal along (x, y, z) = (−0.05, 0.74, 0.67). With that normal, e₃₁,f is +0.87 C/m² for a stretch along (x, y, z) = (0.01, −0.67, 0.74), against +0.36 for one across that. Of the +0.87, −0.59 comes from the electrons with the atoms held, and +1.46 from the atoms' shifts. The harvesting figure e₃₁,f²/ε is up to 5.1 GPa, with the normal along (x, y, z) = (−0.06, 0.72, 0.69), where the film's relative permittivity is 16.5.", "In size, the largest longitudinal d is 8.7 pC/N, along (x, y, z) = (0.05, 0.81, 0.59). The largest voltage coefficient g of a plate with electrodes on its faces, which is d over the free crystal's permittivity, both along its normal, is 53.6 mV m/N, along (x, y, z) = (0.04, 0.73, 0.68). The largest shear coefficient of any cut is 23.8 pC/N in size, with the field along b, and the shear in a plane that contains the field. The hydrostatic coefficient, which is the polarisation that an equal pressure on all sides gives, is 2.4 pC/N in size."]}, "run_times": {"this_property": ["r²SCAN DFPT Γ-point phonons, permittivity and Born charges with their ground state (8 atoms, 245 k-points, further k-points of its own for the field's response): 90 s on 16 vCPUs (AMD EPYC).", "r²SCAN single point with Berry-phase polarisation, 9 runs (8 atoms, 448 k-points): 24 s to 1.9 min each on 4 vCPUs, summing to 9.0 min.", "Together these used 60 vCPU-minutes."]}}